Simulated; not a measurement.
{"formula": "Fe3Al2Si3O12", "space_group": "Ia-3d", "property": "relaxed structure and ground state", "method": {"name": "rVV10", "program": "VASP 6.6.1", "in_general": "The crystal is relaxed with density functional theory in VASP, a plane-wave PAW code, using rVV10, a nonlocal van der Waals functional, with spin. DFT starts from a learned potential's guess (PET-MAD or PET-OMat) where that lies near the starting structure, and from the starting structure too where the guess goes far. A few collinear magnetic orders are tried wherever a moment survives, and the relaxation keeps the starting symmetry unless such an order lowers it. All this is at 0 K, for perfectly ordered crystals, without zero-point energy, spin–orbit coupling or a Hubbard U. VASP gives the energies, forces and stresses, and our own optimiser moves the atoms and the cell, with the stress corrected for the finite cutoff.", "caveats": ["This functional's exchange is a GGA's, which makes a magnetic insulator's gap far too narrow, or closes it. In our test rev-vdW-DF2 gave NiCl₂ 1.0 eV, where HSE06 gave 4.2.", "The ground state's runs didn't search the filling of the open d or f shell, so a state of lower energy, perhaps with a gap, may have been missed."]}, "notes": ["This functional's exchange is a GGA's, which makes a magnetic insulator's gap far too narrow, or closes it. In our test rev-vdW-DF2 gave NiCl₂ 1.0 eV, where HSE06 gave 4.2."], "values": {"volume_Å3_per_atom": 9.9, "density_g_per_cm3": 4.18, "formation_energy_eV_per_atom": -2.374, "band_gap_eV": 0.1, "least_direct_gap_eV": 0.1, "magnetic_order": "antiferromagnetic", "net_spin_moment_μB_per_formula_unit": 0.0, "largest_atomic_spin_moment_μB": 3.43}, "structure": {"cell": {"a": 11.656}, "sites": [["Fe", "24c", 0.125, 0, 0.25], ["Al", "16a", 0, 0, 0], ["Si", "24d", 0.375, 0, 0.25], ["O", "96h", 0.0338, 0.0488, 0.6527]], "relaxed_in": "rVV10", "starting_structure": "a measured one from the Crystallography Open Database", "before_relaxation": {"space_group": "Ia-3d", "cell": {"a": 11.525}, "sites": [["Fe", "24c", 0.125, 0, 0.25], ["Al", "16a", 0, 0, 0], ["Si", "24d", 0.375, 0, 0.25], ["O", "96h", 0.034, 0.049, 0.6528]]}}, "measured": ["Measured at 293 K: a = 11.525 Å (Physics and Chemistry of Minerals 19, 121, 1992; COD 9006109). That crystal was made under high pressure. The relaxed volume is 3.5% larger. In the measured cell, the relaxed fractional coordinates put every atom within 0.01 Å of its measured place."], "notes_on_the_results": {"notes": ["Relaxed Fe₃Al₂Si₃O₁₂: space group Ia-3d, 80 atoms in the primitive cell, 9.90 Å³ per atom, 4.18 g/cm³", "Neighbours: Fe has 8 O (4 at 2.24 and 4 at 2.40 Å). Al has 6 O at 1.91 Å [AlO₆ octahedron]. Si has 4 O at 1.65 Å [SiO₄ tetrahedron, angles 100 to 114°]. O has 1 Si at 1.65 Å, 1 Al at 1.91 Å (Si–O–Al 132°) and 2 Fe at 2.24 and 2.40 Å. The shortest Fe–Si distance is 2.91 Å, Fe–Al 3.26 Å, Al–Si 3.26 Å, Fe–Fe 3.57 Å and Si–Si 3.57 Å.", "Formation energy: −2.374 eV per atom, from ferromagnetic bcc Fe (space group Im-3m), fcc Al (space group Fm-3m), Si (space group Fd-3m) and O₂ molecules.", "Magnetism: antiferromagnetic, with no net moment. Spins are opposed in 2/3 of the Fe–Fe pairs at 3.57 Å. The moments within atomic spheres, whose radii are about 0.4 of each atom's shortest bond and so grow with it, are Fe ±3.43; O ±0.06 and 0.00 μB. A doubled cell would be over our limit of 80 atoms, so spins that are one cell apart were parallel in every start.", "This is the lowest state found from seven collinear starts. On the structure relaxed from parallel spins, rougher runs with fewer k-points give the states these energies in meV per Fe, by the share of Fe–Fe pairs that are opposed: this order (2/3 at 3.57 Å, 1/3 at 5.45 Å and all at 5.83 Å), −15.6; half at 3.57 Å, half at 5.45 Å and none at 5.83 Å, −12.7; 2/3 at 3.57 Å, 2/3 at 5.45 Å and none at 5.83 Å, −11.6; half at 3.57 Å, half at 5.45 Å and all at 5.83 Å, −9.4; parallel, 0. With the full k-points, and relaxed only where that promised a gain, this state lies 15.5 meV per Fe below parallel spins. This order promised next to none, so its structure is the one to which the parallel start relaxed. The list leaves out further states, from −6.6 up.", "Band gap (rVV10): 0.10 eV, direct, at H. The conduction bands are as low at N, to within 0.01 eV."]}, "run_times": {"this_calculation": ["The learned potential PET-OMat, first guess at the structure, which DFT may not use (80 atoms): 12 s on 4 vCPUs (Intel Xeon).", "VASP, rVV10 single point, 11 runs (80 atoms): from 4.6 min (3×3×3 k-mesh, light settings) to 57 min (4×4×4 k-mesh, spin-polarised) on 32 vCPUs, summing to 4.7 h.", "The learned potential PET-OMat, finite-difference Hessian to precondition DFT's relaxation (80 atoms): 14 s on 4 vCPUs (AMD EPYC).", "VASP, rVV10 relaxation (80 atoms, 3×3×3 k-mesh, spin-polarised, 3 steps): 51 min on 32 vCPUs (Intel Xeon).", "VASP, rVV10 single point with band energies (80 atoms, 3×3×3 k-mesh, bands at 53 k-points, spin-polarised): 3.2 h on 32 vCPUs (AMD EPYC).", "Together these used 279 vCPU-hours."]}}